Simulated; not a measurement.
{"formula": "Cs2TaNiSe4", "space_group": "C2/c", "property": "Bader charges", "method": {"name": "r²SCAN+rVV10, with Bader's analysis of the density", "program": "our DFT code", "known_error": "In our tests on over 100 crystals, our DFT code's and VASP's mean charges of an element differed by 0.01 e in the median, and by about 0.3 e at most, in perchlorates, where our DFT code's match a calculation with all the electrons."}, "notes": ["A Bader charge is not an oxidation state: in a salt it's usually smaller, and in an alloy it also counts how the atoms share the space.", "Our own script averages the atoms' charges, and gives any maximum of the density on a bond between two like atoms of a non-metal or metalloid to those atoms.", "The values leave out spin–orbit coupling.", "The remaining notes are on the crystal's structure and ground state.", "r²SCAN's large moments can open a gap in a chalcogenide or pnictide of Fe, Co or Ni that is really a metal, as FeSe is, though a real gap may also be over twice as wide.", "r²SCAN+rVV10 can choose the wrong magnetic order, or give one to a crystal that really has none."], "caution": "The crystal's structure or ground state is in some doubt; see the notes after the results.", "values": {"mean_charges_e": {"Cs": 0.81, "Ni": 0.38, "Ta": 1.72, "Se": -0.93}, "mean_basin_volumes_Å3": {"Cs": 38.8, "Ni": 14.6, "Ta": 15.9, "Se": 38.3}}, "structure": {"cell": {"a": 14.304, "b": 5.765, "c": 14.428, "beta": 118.52}, "sites": [["Cs", "8f", 0.1806, 0.1413, 0.1059], ["Ni", "4e", 0, 0.3889, 0.25], ["Ta", "4e", 0, 0.894, 0.25], ["Se", "8f", 0.0438, 0.3582, 0.6431], ["Se", "8f", 0.1465, 0.144, 0.3598]], "relaxed_in": "r²SCAN+rVV10", "starting_structure": "a calculated one, made by putting other elements into a structure from the Materials Project or the Crystallography Open Database and relaxing it with the learned potential PET-OMat"}, "ground_state": {"method": "r²SCAN+rVV10", "program": "our DFT code", "energy_above_hull_meV_per_atom": 9, "magnetic_order": "ferromagnetic", "kind_of_order_is_decided_in_this_method": false}, "notes_on_the_results": {"notes": ["The remaining notes are on the crystal's structure and ground state.", "The crystal's relaxation began in space group Fddd with 16 atoms in the primitive cell, and didn't keep that symmetry.", "The magnetic order is undecided, since the lowest states are too close to rank with confidence."]}, "run_times": {"this_property": ["Our DFT code, r²SCAN+rVV10 single point with Bader charges (32 atoms, 60 k-points, spin-polarised): 9.6 min on 16 vCPUs (Intel Xeon)."]}}